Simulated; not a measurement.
{"material": "amorphous SiO₂/largely crystalline HfO₂ with an oxide layer of 75% Rb and 25% Ge", "family": "dipole layers between amorphous silica and largely crystalline hafnia", "design": {"dopant": "Rb", "codopant": "Ge", "share": 25}, "added_cations_1e14_per_cm2": {"Ge": 1.81, "Rb": 5.44}, "method": "Learned potentials made this structure. NEP89 quenched the two films, and PET-MAD relaxed them, and then, with every mass set to 25 u, melted the middle of the stack at 5000 K, held it at 3200 K for 4.5 ps, cooled it to 1400 K in 9 ps and then to 100 K, and relaxed it. r²SCAN at 500 eV (PAW, Γ point, dipole correction) then relaxed it for up to 12 steps, towards 0.12 eV/Å. Atoms tagged 0 stayed where the potentials put them, and those tagged 2 moved as one body. The undoped stacks' and crystalline oxides' values were calculated beforehand in the DFT code, with the same PAW files. A threshold shift is the vacuum step of a blank, which is the same stack with a layer of HfO₂, less this stack's.", "check_against_measurements": "This method missed its check: for six elements, differences between mean shifts were 0.32 V off, where 0.25 was allowed and predicting no change gives 0.44. That supports a large change's direction, and not its size. The other quantities are unchecked. No measured shift was compared for Ge. No measured shift was compared for Rb.", "limits": "There is no silicon channel, gate metal or fixed charge, and the layer was put at the interface by hand. The potentials have no explicit long-range electrostatics. PET-MAD's energies favour large dipoles more than r²SCAN's do, so it probably exaggerates differences between layers. The slab's free faces can set its gap. The melt's height is fixed by an assumed volume for each oxide, which the added thickness mostly repeats.", "note": "This is one small glass. Its step scatters from glass to glass by 0.6 to 1.2 V, depending on the layer, so only the mean of many is a prediction. A state's shares are as the DFT code divides it among the atoms, and another division would give other shares.", "zero_of_the_shifts": "The blank only adds HfO₂ to HfO₂, which should shift nothing, yet its vacuum step lies 0.26 ± 0.05 V from that of the stack with no layer, for an unknown cause. So the zero of these shifts is unsure by about that much, and those from the blank were mostly more negative than the measured ones.", "threshold_shift_of_all_cells_V": {"mean": -1.638, "standard_error": 0.102, "cells": 123, "mean_from_the_stack_with_no_layer": -1.373}, "r2SCAN": {"vacuum_step_hafnia_less_silica_eV": 0.792, "slab_gap_eV": 2.711, "highest_filled_state_shares": {"Si": 0.04, "O": 0.94, "Hf": 0.0, "Rb": 0.01, "Ge": 0.0}, "lowest_empty_state_shares": {"Si": 0.31, "O": 0.66, "Hf": 0.0, "Rb": 0.02, "Ge": 0.0}, "threshold_shift_V": -2.32, "largest_force_left_eV_per_angstrom": 0.036, "dopants": {"Ge": {"effective_coordination_number": 4.35, "oxygen_bond_angstrom": 1.802, "share_of_its_oxygens_on_Si": 0.22, "share_of_its_oxygens_on_Hf": 0.78}, "Rb": {"effective_coordination_number": 5.73, "oxygen_bond_angstrom": 2.943, "share_of_its_oxygens_on_Si": 0.57, "share_of_its_oxygens_on_Hf": 0.46}}, "Si_O_Si_bridges": 45, "oxygens_on_one_Si": 6, "O_O_bonds": 0}, "structure_from_the_learned_potentials": {"cell_angstrom": [10.5, 10.5, 29.0], "elements": "Si O O O O O O O O O Si O Si O O Si Si Si O O O O Si O O O O O Si O O Si O O O Si Si O O O O O O O O Si O Si O O Si Si Si O Si Si Si Si O O Si O O Si O O O Si O O Si O O O Hf Hf Hf O O Hf Hf O O O O Hf O O O Hf O O Hf O O O Hf O O Hf Hf Hf O Hf O O O O Hf O Hf O O O Hf Hf O O O O Hf O Hf O Hf O O O O Hf O O O O O O O Hf O O O O Hf Hf Rb O Ge O O Rb O Rb Rb O O O Rb Rb Ge", "tags": "101111111000101100001001001001001111110001001000101111111000110011000111211211111111222211121212121221211221222221112122212122121222112111211222111111111111111", "positions_angstrom": [[9.565, 4.034, 12.583], [1.604, 3.578, 8.424], [9.056, 1.493, 9.53], [1.997, 3.26, 10.934], [9.396, 5.22, 11.425], [7.816, 9.749, 9.709], [7.444, 1.068, 11.57], [4.974, 5.224, 10.693], [5.302, 0.038, 10.489], [5.848, 6.997, 8.787], [1.526, 3.075, 6.891], [8.261, 9.441, 5.16], [9.012, 1.342, 11.165], [1.726, 1.472, 6.825], [9.405, 7.885, 11.642], [0.005, 9.093, 11.606], [8.939, 3.014, 5.806], [4.393, 4.19, 6.833], [9.164, 0.213, 7.283], [5.529, 4.785, 5.774], [3.573, 1.768, 9.394], [5.599, 0.946, 5.988], [9.341, 0.075, 5.665], [9.78, 0.06, 11.775], [7.541, 5.536, 7.344], [2.897, 3.779, 6.227], [3.133, 5.101, 15.541], [0.413, 10.182, 5.403], [8.28, 0.438, 8.603], [1.156, 8.972, 12.634], [4.138, 5.215, 8.066], [7.196, 8.347, 5.792], [2.69, 5.547, 12.156], [6.635, 9.075, 12.1], [1.125, 1.086, 9.423], [8.113, 7.285, 15.336], [1.435, 9.975, 9.226], [7.173, 6.526, 11.936], [1.435, 9.415, 7.643], [3.192, 10.084, 5.755], [8.231, 4.339, 5.102], [7.492, 6.318, 16.514], [5.116, 2.912, 7.528], [6.744, 0.899, 8.318], [8.385, 6.694, 9.539], [7.1, 5.345, 5.784], [7.702, 2.66, 6.829], [7.386, 6.855, 8.288], [2.884, 9.789, 9.903], [7.171, 6.848, 5.104], [2.075, 2.406, 9.573], [4.665, 6.066, 9.31], [2.08, 4.033, 12.359], [9.696, 2.662, 11.698], [4.124, 0.211, 9.443], [8.595, 6.593, 11.182], [6.804, 10.2, 10.956], [1.708, 10.411, 6.387], [7.702, 8.119, 7.321], [9.097, 1.572, 5.014], [6.363, 7.637, 12.787], [4.776, 7.172, 12.611], [4.488, 10.1, 7.984], [6.295, 1.896, 7.126], [0.378, 9.045, 9.969], [9.291, 6.667, 14.529], [5.653, 8.899, 5.81], [4.717, 10.113, 6.375], [10.487, 3.394, 6.317], [3.072, 3.249, 13.36], [3.978, 6.271, 11.534], [3.528, 6.983, 10.086], [4.659, 5.915, 23.986], [0.765, 2.476, 20.458], [3.532, 5.782, 17.464], [6.098, 9.418, 22.459], [8.932, 3.904, 19.919], [6.739, 7.639, 14.35], [10.268, 10.405, 17.851], [2.724, 1.554, 17.15], [4.332, 7.466, 19.995], [2.388, 10.208, 16.594], [10.358, 7.981, 18.162], [5.868, 6.146, 20.35], [2.217, 5.917, 23.935], [0.848, 2.418, 22.454], [9.91, 9.417, 23.986], [4.983, 0.668, 22.168], [3.196, 5.872, 19.543], [1.686, 9.089, 18.164], [5.693, 9.648, 20.354], [10.232, 7.668, 22.171], [3.855, 0.663, 20.131], [4.984, 7.666, 22.172], [4.157, 2.361, 15.847], [10.233, 4.168, 22.17], [9.599, 7.614, 19.984], [2.217, 2.418, 23.927], [3.341, 9.203, 19.463], [8.764, 4.166, 23.563], [6.101, 2.417, 22.464], [7.295, 0.371, 19.767], [9.91, 5.917, 23.985], [6.881, 6.083, 18.47], [2.858, 3.798, 18.052], [4.983, 4.166, 22.171], [2.259, 0.665, 21.972], [8.557, 3.854, 13.741], [0.849, 5.918, 22.46], [2.218, 9.421, 23.932], [3.511, 4.165, 23.56], [7.468, 2.42, 23.942], [7.511, 4.163, 21.979], [5.303, 4.785, 17.631], [5.064, 3.211, 18.925], [1.756, 4.224, 19.783], [7.511, 0.672, 21.979], [3.573, 2.725, 20.235], [7.51, 7.667, 21.978], [4.658, 9.416, 23.983], [3.511, 0.665, 23.557], [7.91, 7.948, 18.659], [6.098, 5.916, 22.461], [0.806, 9.299, 20.308], [3.512, 7.666, 23.561], [7.468, 9.42, 23.932], [8.788, 1.831, 19.793], [2.261, 4.169, 21.973], [8.908, 9.694, 20.182], [8.763, 7.666, 23.562], [9.912, 2.416, 23.983], [10.232, 0.666, 22.168], [8.554, 5.898, 19.84], [2.009, 0.798, 18.968], [4.659, 2.414, 23.986], [4.557, 1.326, 18.258], [6.033, 1.995, 20.291], [10.481, 0.645, 19.778], [7.468, 5.918, 23.934], [7.227, 3.967, 18.862], [10.484, 4.09, 18.74], [2.261, 7.667, 21.977], [0.848, 9.417, 22.458], [8.764, 0.667, 23.562], [1.428, 7.159, 14.506], [7.538, 10.475, 17.858], [8.818, 9.198, 17.665], [0.654, 4.248, 13.06], [2.435, 7.454, 17.296], [5.354, 9.477, 16.368], [1.551, 2.56, 15.788], [9.869, 4.425, 16.073], [6.194, 4.33, 14.699], [0.683, 5.969, 20.423], [5.049, 7.234, 18.149], [8.522, 8.78, 15.969], [0.088, 0.286, 14.643], [0.83, 6.282, 9.192], [2.955, 3.414, 15.123]]}, "structure_after_r2SCAN": {"cell_angstrom": [10.5, 10.5, 29.0], "elements": "Si O O O O O O O O O Si O Si O O Si Si Si O O O O Si O O O O O Si O O Si O O O Si Si O O O O O O O O Si O Si O O Si Si Si O Si Si Si Si O O Si O O Si O O O Si O O Si O O O Hf Hf Hf O O Hf Hf O O O O Hf O O O Hf O O Hf O O O Hf O O Hf Hf Hf O Hf O O O O Hf O Hf O O O Hf Hf O O O O Hf O Hf O Hf O O O O Hf O O O O O O O Hf O O O O Hf Hf Rb O Ge O O Rb O Rb Rb O O O Rb Rb Ge", "tags": "101111111000101100001001001001001111110001001000101111111000110011000111211211111111222211121212121221211221222221112122212122121222112111211222111111111111111", "positions_angstrom": [[9.534, 4.024, 12.61], [1.604, 3.578, 8.424], [9.053, 1.495, 9.519], [1.963, 3.269, 10.922], [9.325, 5.23, 11.476], [7.803, 9.748, 9.699], [7.44, 1.073, 11.548], [4.941, 5.227, 10.688], [5.294, 0.049, 10.474], [5.848, 6.997, 8.787], [1.526, 3.075, 6.891], [8.261, 9.441, 5.16], [9.008, 1.357, 11.159], [1.726, 1.472, 6.825], [9.344, 7.914, 11.615], [-0.028, 9.094, 11.58], [8.939, 3.014, 5.806], [4.393, 4.19, 6.833], [9.164, 0.213, 7.283], [5.529, 4.785, 5.774], [3.554, 1.764, 9.386], [5.599, 0.946, 5.988], [9.341, 0.075, 5.665], [9.78, 0.075, 11.761], [7.541, 5.536, 7.344], [2.897, 3.779, 6.227], [2.998, 5.03, 15.503], [0.413, 10.182, 5.403], [8.28, 0.438, 8.603], [1.153, 8.922, 12.562], [4.138, 5.215, 8.066], [7.196, 8.347, 5.792], [2.649, 5.54, 12.116], [6.605, 9.093, 12.1], [1.111, 1.084, 9.418], [8.007, 7.197, 15.294], [1.418, 9.972, 9.225], [7.094, 6.558, 11.898], [1.435, 9.415, 7.643], [3.192, 10.084, 5.755], [8.231, 4.339, 5.102], [7.404, 6.205, 16.452], [5.116, 2.912, 7.528], [6.744, 0.899, 8.318], [8.369, 6.674, 9.544], [7.1, 5.345, 5.784], [7.702, 2.66, 6.829], [7.386, 6.855, 8.288], [2.867, 9.781, 9.895], [7.171, 6.848, 5.104], [2.059, 2.403, 9.578], [4.658, 6.071, 9.308], [2.056, 4.022, 12.363], [9.676, 2.698, 11.65], [4.105, 0.208, 9.444], [8.54, 6.602, 11.206], [6.793, 10.203, 10.95], [1.708, 10.411, 6.387], [7.702, 8.119, 7.321], [9.097, 1.572, 5.014], [6.294, 7.652, 12.777], [4.707, 7.216, 12.566], [4.488, 10.1, 7.984], [6.295, 1.896, 7.126], [0.334, 9.056, 9.939], [9.145, 6.615, 14.395], [5.653, 8.899, 5.81], [4.717, 10.113, 6.375], [10.487, 3.394, 6.317], [3.041, 3.215, 13.335], [3.936, 6.277, 11.516], [3.511, 6.991, 10.057], [4.512, 5.788, 23.939], [0.612, 2.362, 20.415], [3.404, 5.708, 17.439], [5.951, 9.291, 22.412], [8.799, 3.78, 19.89], [6.628, 7.621, 14.34], [10.126, 10.292, 17.817], [2.575, 1.466, 17.123], [4.213, 7.383, 19.961], [2.222, 10.131, 16.55], [10.226, 7.866, 18.134], [5.724, 6.015, 20.294], [2.071, 5.79, 23.888], [0.701, 2.29, 22.407], [9.763, 9.29, 23.939], [4.836, 0.541, 22.121], [3.05, 5.786, 19.495], [1.546, 9.0, 18.135], [5.559, 9.506, 20.31], [10.085, 7.54, 22.124], [3.715, 0.568, 20.098], [4.838, 7.539, 22.126], [4.048, 2.277, 15.832], [10.087, 4.041, 22.123], [9.464, 7.479, 19.955], [2.071, 2.291, 23.88], [3.209, 9.102, 19.408], [8.617, 4.039, 23.516], [5.954, 2.29, 22.417], [7.156, 0.245, 19.724], [9.763, 5.79, 23.939], [6.746, 5.965, 18.434], [2.704, 3.71, 17.994], [4.837, 4.039, 22.125], [2.112, 0.538, 21.925], [8.556, 3.742, 13.774], [0.702, 5.791, 22.413], [2.071, 9.294, 23.886], [3.364, 4.038, 23.513], [7.322, 2.293, 23.895], [7.365, 4.036, 21.932], [5.17, 4.685, 17.58], [4.936, 3.107, 18.877], [1.626, 4.11, 19.737], [7.364, 0.545, 21.932], [3.424, 2.627, 20.176], [7.364, 7.54, 21.931], [4.512, 9.289, 23.936], [3.365, 0.538, 23.511], [7.771, 7.818, 18.617], [5.951, 5.789, 22.415], [0.671, 9.187, 20.264], [3.366, 7.538, 23.514], [7.321, 9.293, 23.886], [8.634, 1.706, 19.746], [2.114, 4.042, 21.926], [8.764, 9.573, 20.126], [8.616, 7.539, 23.515], [9.765, 2.289, 23.936], [10.085, 0.539, 22.121], [8.411, 5.765, 19.792], [1.859, 0.697, 18.926], [4.512, 2.287, 23.939], [4.397, 1.223, 18.206], [5.847, 1.842, 20.236], [10.34, 0.539, 19.748], [7.322, 5.791, 23.888], [7.078, 3.837, 18.829], [10.346, 3.961, 18.7], [2.114, 7.54, 21.93], [0.702, 9.29, 22.411], [8.617, 0.54, 23.515], [1.311, 7.163, 14.51], [7.401, 10.347, 17.815], [8.69, 9.075, 17.652], [0.626, 4.263, 13.044], [2.304, 7.373, 17.242], [5.193, 9.391, 16.376], [1.442, 2.472, 15.707], [9.911, 4.492, 16.075], [6.18, 4.095, 14.834], [0.525, 5.85, 20.374], [4.922, 7.134, 18.109], [8.454, 8.665, 15.942], [-0.101, 0.231, 14.715], [0.834, 6.197, 9.443], [2.864, 3.337, 15.105]]}, "run_times": ["melt and quench of 2 cells with the learned potential PET-MAD, 64 runs (159 atoms): 2,054 to 6,371 s each on 4 vCPUs (AMD EPYC, Intel Xeon).", "r²SCAN relaxation, 125 runs (159 atoms): 105 to 773 s each on 16 vCPUs (AMD EPYC, Intel Xeon).", "HSE06 single point, 4 runs (159 atoms): 440 to 1,208 s each on 16 vCPUs (AMD EPYC, Intel Xeon)."]}